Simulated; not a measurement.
{"series": "The residual resistivity of Al3Sc (L12) with P on sites of Al", "what_changes": "their number", "about": "These values are gathered from the members' own records, and the series may have further members that aren't given here. A pair of members is compared in the methods that have both. The methods disagree on it if two put it in opposite orders, each by more than any stated margin, and it's otherwise too close to tell if one is within that margin. Signs are counted likewise. A percentage is null where the mean size is within the margin. Agreement between methods doesn't show that they're right.", "quantities": [{"quantity": "the residual resistivity, in µΩ·cm", "methods_and_checks": ["The Kubo–Greenwood formula on plane-wave DFT in VASP, with our own extrapolation from an added scattering rate η to none, in three random supercells of about 200 sites, with their atoms at rest after relaxations by a learned potential and then PBEsol. The cells' scatter leaves a value unsure by several per cent or more, in all the methods alike, so close members' order is unsure. We didn't calculate whether a crystal would hold so much disorder. We compared about 680 of our results with about 3 defects for each 100 sites, in PBEsol, with the dilute limit by another method and program, which they needn't match exactly. In hosts with ample carriers, about 530 defects with no spin gave a median of 0.99 times that limit, with four fifths between 0.78 and 1.22 times, and all between 0.3 and 2.5. Another 70 weak scatterers, whose limit is under 5 µΩ·cm, gave 0.8 to 2.3 times, and 34 that were run with spin 0.2 to 1.9. In semimetals and other hosts with few carriers, 46 gave 0.1 to 3.3 times. That leaves out the cases that we call unresolved and ten whose guests lay in another place, and no larger amount was compared. The functionals share these errors, so their spread is no bound on them. This method narrowly passed its lab check on crystals. r²SCAN (or PBEsol, for three with moments) was off by a factor of 1.32 on average, where our limit for passing is 1.35, against the measured residual resistivities of 21 crystals with 2 to 26% of vacancies or solutes. It gave 0.6 to 1.3 times the measured value, but 3.5 times for one nitride whose perfect crystal is unstable. It put in the right order all ten pairs that differ only in amount, and whose measured values differ by over 20%. None had interstitials or exchanged atoms, and none was of NiAl, TiN, Ru, Mo, Rh or Ir."], "members": [{"member": "2.9 for each 100 of all its sites, which is 4% of its Al sites", "note": "In r²SCAN the cells differ so much that the value is over 15% unsure.", "r²SCAN": 19.7, "PBEsol": 19.6, "LDA": 19.7}, {"member": "5.8 for each 100 of all its sites, which is 8% of its Al sites", "r²SCAN": 40.6, "PBEsol": 40.1, "LDA": 40.3}, {"member": "12.0 for each 100 of all its sites, which is 16% of its Al sites", "r²SCAN": 86.3, "PBEsol": 80.6, "LDA": 80.5}], "agreement": {"margin": 2.0, "all methods": {"on_each_member's_sign": {"agree": 3, "disagree": 0}, "on_each_pair's_order": {"agree": 3, "disagree": 0}}, "PBEsol against r²SCAN": {"on_each_member's_sign": {"agree": 3, "disagree": 0}, "on_each_pair's_order": {"agree": 3, "disagree": 0}, "mean_difference": -2.1, "mean_absolute_difference_as_percent_of_the_mean_size": 4.3, "mean_absolute_difference_in_changes_between_members_as_percent_of_their_mean_size": 8.4}, "LDA against r²SCAN": {"on_each_member's_sign": {"agree": 3, "disagree": 0}, "on_each_pair's_order": {"agree": 3, "disagree": 0}, "mean_difference": -2.03, "mean_absolute_difference_as_percent_of_the_mean_size": 4.2, "mean_absolute_difference_in_changes_between_members_as_percent_of_their_mean_size": 8.7}}}]}